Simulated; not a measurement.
{"formula": "HgPSe2S", "space_group": "P-1", "property": "electric field gradients and quadrupole couplings", "method": {"name": "r²SCAN+rVV10", "program": "dft", "known_error": "These runs use's own PAW data, which differ from the ground state's."}, "notes": ["The gradients are for atoms at rest. Vzz is the tensor's principal value of largest size. A coupling is the size of eQVzz/h, for the isotope's tabulated quadrupole moment Q (Stone, IAEA, INDC(NDS)-0833, 2021). A site's number counts its element's sites in the structure's order.", "Spin–orbit coupling is left out, which can move the gradients at and beside Hg. In our tests it moved some heavy elements' by next to nothing, and Bi's in Bi₂Se₃ by over half.", "We haven't compared a gradient at Hg with measurement, so the known error doesn't cover it.", "The remaining notes are on the crystal's structure and ground state.", "The gap in r²SCAN+rVV10 is typically 20 to 30% too narrow, by our tests."], "caution": "Some of these results are doubtful; see the notes after them.", "values": {"sites": {"Hg": {"Vzz_1e21_V_per_m2": -45.5, "asymmetry": 0.25, "Vzz_axis": "towards a neighbouring Se", "isotope": "201Hg", "quadrupole_coupling_size_MHz": 426, "highest_NQR_line_MHz": 215}, "P": {"Vzz_1e21_V_per_m2": -2.74, "asymmetry": 0.31}, "Se1": {"Vzz_1e21_V_per_m2": -40.0, "asymmetry": 0.82}, "Se2": {"Vzz_1e21_V_per_m2": -40.8, "asymmetry": 0.79}, "S": {"Vzz_1e21_V_per_m2": 17.8, "asymmetry": 0.27, "isotope": "33S", "quadrupole_coupling_size_MHz": 29.8, "highest_NQR_line_MHz": 15.1}}}, "structure": {"cell": {"a": 6.336, "b": 6.812, "c": 7.271, "alpha": 97.77, "beta": 104.84, "gamma": 117.86}, "sites": [["Hg", "2i", 0.1453, 0.2873, 0.5082], ["P", "2i", 0.4397, 0.9426, 0.3299], ["Se", "2i", 0.2615, 0.7776, 0.7439], ["Se", "2i", 0.5761, 0.3914, 0.7526], ["S", "2i", 0.1013, 0.9012, 0.2005]], "relaxed_in": "r²SCAN+rVV10", "starting_structure": "a calculated one from the Open Quantum Materials Database"}, "ground_state": {"method": "r²SCAN+rVV10", "program": "dft", "energy_above_hull_meV_per_atom": 0, "magnetic_order": "none"}, "notes_on_the_results": {"notes": ["Where the asymmetry is near 1, Vzz's sign and axis say little.", "The remaining notes are on the crystal's structure and ground state.", "The crystal's relaxation moved far from the starting structure."]}, "run_times": {"this_property": ["r²SCAN+rVV10 single point with electric field gradients (10 atoms, 180 k-points): 32 s on 4 vCPUs (Intel Xeon)."]}}